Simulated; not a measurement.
{"formula": "Pb2ZrTiO6", "space_group": "P4mm", "property": "phonon spectrum", "method": {"name": "harmonic phonons by finite displacements in r²SCAN", "program": "The DFT code for the forces and phonopy 4.13 for the interpolation, with our own scripts for the force constants and sums", "known_error": "In our tests of r²SCAN on insulators without moments, the highest optical frequency at Γ, without any longitudinal shift, was typically 1.3% from the measured one (91 crystals) and the entropy at 298 K 1.2% (62), with nine in ten within about 6 and 4%, but one soft polar mode was 30% too low."}, "notes": ["The force constants are from frozen waves at 10 distinct wavevectors, on a superlattice that is at least 17 Å across.", "The LO–TO splitting is from Born charges and ε∞ found by perturbation theory with r²SCAN.", "The optical frequencies at Γ are without the shift of the longitudinal modes.", "The sums over the modes are given whether or not the crystal survives to each temperature, and leave out anharmonicity and thermal expansion.", "An instability between the calculated wavevectors could be missed, as could a weak one to a uniform strain.", "The Debye temperature is that of a Debye spectrum with the same mean frequency, and can lie far from the usual one, which rests on the sound waves.", "The dispersion's lines are in the reciprocal axes of the conventional cell, and run from Γ up to the wave that doubles the primitive cell. A point with * is interpolated, which is least sure for the lowest branches, and can make a real mode imaginary. At ζ = 0 the longitudinal modes have their shift for that direction.", "The vibrations are calculated without spin–orbit coupling, which can shift them with such heavy atoms.", "The remaining notes are on the crystal's structure and ground state.", "The gap in r²SCAN is typically 20 to 30% too narrow, by our tests.", "With spin–orbit coupling a gap in r²SCAN is usually too narrow, so it needn't be nearer the real one than the gap without."], "values": {"has_imaginary_modes": false, "highest_frequency_cm-1": 857, "optical_frequencies_at_gamma_cm-1": [44, 44, 52, 52, 79, 84, 153, 193, 193, 194, 221, 221, 248, 248, 279, 292, 292, 356, 375, 375, 449, 505, 521, 521, 535, 712, 769], "highest_longitudinal_frequency_at_gamma_cm-1": 809, "frequencies_at_zone_boundary_cm-1": {"Z": [32, 32, 48, 48, 81, 91, 100, 125, 125, 140, 140, 174, 201, 201, 213, 265, 265, 288, 319, 319, 367, 367, 408, 446, 500, 516, 516, 622, 778, 857], "X": [36, 40, 63, 65, 71, 82, 107, 132, 145, 152, 204, 211, 212, 236, 261, 280, 281, 281, 284, 306, 347, 359, 440, 453, 498, 529, 530, 684, 728, 750], "M": [37, 54, 70, 70, 97, 97, 126, 126, 151, 170, 220, 220, 236, 236, 276, 280, 280, 286, 306, 306, 332, 356, 471, 471, 502, 502, 526, 673, 686, 743], "A": [40, 56, 57, 57, 68, 68, 79, 79, 162, 162, 164, 212, 257, 257, 264, 264, 286, 300, 321, 341, 388, 388, 409, 409, 495, 495, 560, 650, 754, 834], "R": [41, 43, 48, 54, 71, 77, 132, 150, 153, 162, 185, 192, 228, 229, 242, 248, 294, 298, 308, 348, 365, 370, 380, 382, 493, 523, 568, 646, 767, 846]}, "dispersion_cm-1": {"(ζ, 0, 0)": {"ζ = 0": [0, 0, 0, 44, 44, 52, 79, 84, 115, 153, 193, 193, 194, 221, 247, 248, 279, 292, 292, 355, 355, 375, 418, 449, 505, 521, 535, 680, 712, 769], "ζ = 1/4*": [29, 37, 40, 57, 68, 75, 89, 118, 126, 162, 181, 197, 210, 234, 246, 262, 281, 288, 288, 336, 356, 363, 429, 453, 500, 524, 532, 681, 717, 762], "ζ = 1/2": [36, 40, 63, 65, 71, 82, 107, 132, 145, 152, 204, 211, 212, 236, 261, 280, 281, 281, 284, 306, 347, 359, 440, 453, 498, 529, 530, 684, 728, 750]}, "(ζ, ζ, 0)": {"ζ = 0": [0, 0, 0, 44, 44, 52, 79, 84, 115, 153, 193, 193, 194, 221, 247, 248, 279, 292, 292, 355, 355, 375, 418, 449, 505, 521, 535, 680, 712, 769], "ζ = 1/4": [35, 47, 54, 70, 73, 81, 104, 140, 168, 168, 182, 200, 222, 231, 248, 271, 282, 286, 296, 313, 356, 357, 441, 459, 507, 513, 530, 678, 712, 753], "ζ = 1/2": [37, 54, 70, 70, 97, 97, 126, 126, 151, 170, 220, 220, 236, 236, 276, 280, 280, 286, 306, 306, 332, 356, 471, 471, 502, 502, 526, 673, 686, 743]}, "(0, 0, ζ)": {"ζ = 0": [0, 0, 0, 44, 44, 52, 52, 79, 84, 163, 193, 193, 221, 221, 226, 248, 248, 279, 292, 292, 375, 375, 446, 449, 505, 521, 521, 578, 763, 809], "ζ = 1/4*": [26, 26, 47, 47, 75, 84, 85, 94, 94, 163, 163, 176, 207, 217, 217, 255, 255, 283, 306, 306, 372, 372, 429, 446, 501, 521, 521, 608, 769, 837], "ζ = 1/2": [32, 32, 48, 48, 81, 91, 100, 125, 125, 140, 140, 174, 201, 201, 213, 265, 265, 288, 319, 319, 367, 367, 408, 446, 500, 516, 516, 622, 778, 857]}}, "density_of_states": {"bin_width_cm-1": 50, "percent_of_modes": [8, 13, 8, 10, 11, 10, 9, 5, 5, 3, 6, 2, 2, 2, 2, 3, 2, 0]}, "mean_frequency_cm-1": 293, "mean_frequency_by_element_cm-1": {"Pb": 69, "Zr": 224, "Ti": 328, "O": 373}, "debye_temperature_of_the_mean_frequency_K": 561, "widest_gap_cm-1": 22, "branch_groups": [{"branches": 24, "range_cm-1": [0, 471], "kinetic_energy_percent": {"O": 52, "Pb": 25, "Zr": 12, "Ti": 11}}, {"branches": 3, "range_cm-1": [493, 568], "kinetic_energy_percent": {"O": 95}}, {"branches": 3, "range_cm-1": [578, 857], "kinetic_energy_percent": {"O": 87, "Ti": 11}}], "zero_point_energy_meV_per_atom": 54.4, "vibrational_free_energy_meV_per_atom": {"50 K": 54, "100 K": 50, "200 K": 36, "298 K": 12, "600 K": -97, "1000 K": -299}, "vibrational_entropy_J_per_K_mol_atoms": {"50 K": 3.7, "100 K": 9.2, "200 K": 18.9, "298 K": 26.5, "600 K": 42.0, "1000 K": 54.3}, "isochoric_heat_capacity_J_per_K_mol_atoms": {"50 K": 5.5, "100 K": 10.7, "200 K": 17.3, "298 K": 20.4, "600 K": 23.5, "1000 K": 24.4}, "isochoric_specific_heat_at_298_K_J_per_g_K": 0.315, "mean_on_site_force_constant_N_per_m": {"Pb": 90, "Zr": 344, "Ti": 392, "O": 167}, "rms_displacement_along_one_axis_at_298_K_Å": {"Pb": 0.114, "Zr": 0.066, "Ti": 0.072, "O": 0.101}, "rms_displacement_along_one_axis_at_0_K_Å": {"Pb": 0.038, "Zr": 0.033, "Ti": 0.039, "O": 0.063}, "rms_displacement_by_axis_at_298_K_Å": {"Pb": {"c": 0.088, "perpendicular to c": 0.125}, "Zr": {"c": 0.07, "perpendicular to c": 0.063}, "Ti": {"c": 0.082, "perpendicular to c": 0.067}, "O": {"c": 0.099, "perpendicular to c": 0.103}}}, "structure": {"cell": {"a": 5.646, "c": 4.325}, "sites": [["Pb", "2c", 0.5, 0, 0], ["Zr", "1a", 0, 0, 0.4383], ["Ti", "1b", 0.5, 0.5, 0.4484], ["O", "1a", 0, 0, 0.8945], ["O", "1b", 0.5, 0.5, 0.8512], ["O", "4d", 0.2583, 0.2583, 0.3533]], "relaxed_in": "r²SCAN", "starting_structure": "a calculated one from the Materials Project"}, "ground_state": {"method": "r²SCAN", "program": "dft", "energy_above_hull_meV_per_atom": 21, "magnetic_order": "none"}, "notes_on_the_results": {"notes": ["The zone's boundary is listed only where a wave doubles the cell. The softest mode there has 95% of its kinetic energy on Pb, and moves the atoms mostly perpendicular to c. Pb moves furthest.", "The remaining notes are on the crystal's structure and ground state.", "The crystal's relaxation began in space group P1 with 10 atoms in the primitive cell, and ended within 0.03 Å of the higher symmetry of space group P4mm."]}, "run_times": {"this_property": ["r²SCAN single point, 15 runs (10 atoms, 128 k-points): 13 to 26 s each on 4 vCPUs (AMD EPYC), summing to 5.5 min.", "r²SCAN single point, 86 runs: from 10 s (20 atoms, 64 k-points) to 57 s (40 atoms, 32 k-points) on 16 vCPUs, summing to 34 min.", "r²SCAN DFPT permittivity and Born charges with their ground state (10 atoms, 64 k-points, further k-points of its own for the field's response): 16 s on 16 vCPUs (AMD EPYC).", "phonopy, phonon spectrum and thermal properties from given force constants (10 atoms): 2 s on 4 vCPUs (Intel Xeon).", "phonopy, phonon density of states from given force constants (10 atoms): 3 s on 4 vCPUs (Intel Xeon).", "phonopy, phonon dispersion from given force constants (10 atoms): 1 s on 4 vCPUs (Intel Xeon).", "Together these used 9.5 vCPU-hours."]}}